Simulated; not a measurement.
{"formula": "YCu2Zn4", "space_group": "I4/mmm", "property": "Bader charges", "method": {"name": "r²SCAN, with Bader's analysis of the density", "program": "our DFT code", "known_error": "In our tests on over 100 crystals, our DFT code's and VASP's mean charges of an element differed by 0.01 e in the median, and by about 0.3 e at most, in perchlorates, where our DFT code's match a calculation with all the electrons."}, "notes": ["A Bader charge is not an oxidation state: in a salt it's usually smaller, and in an alloy it also counts how the atoms share the space.", "Our own script averages the atoms' charges, and gives any maximum of the density on a bond between two like atoms of a non-metal or metalloid to those atoms.", "Electrons between the atoms, as in an electride, count as an atom's unless the density has a maximum there."], "values": {"mean_charges_e": {"Y": 1.61, "Cu": -0.21, "Zn": -0.29}, "mean_basin_volumes_Å3": {"Y": 15.1, "Cu": 14.2, "Zn": 15.6}}, "structure": {"cell": {"a": 6.501, "c": 5}, "sites": [["Y", "2a", 0, 0, 0], ["Cu", "4d", 0, 0.5, 0.25], ["Zn", "8h", 0.3072, 0.3072, 0]], "relaxed_in": "r²SCAN", "starting_structure": "a calculated one from the Alexandria database"}, "ground_state": {"method": "r²SCAN", "program": "our DFT code", "energy_above_hull_meV_per_atom": 65, "magnetic_order": "none"}, "run_times": {"this_property": ["Our DFT code, r²SCAN single point with Bader charges (7 atoms, 864 k-points): 21 s on 4 vCPUs (AMD EPYC)."]}}